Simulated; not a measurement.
{"formula": "Cs2TlYF6", "space_group": "Fm-3m", "property": "effective masses", "method": {"name": "r²SCAN without spin–orbit coupling or phonons, as the bare bands' conductivity masses, averaged over each edge's carriers at 300 K", "program": "The DFT code and BoltzTraP2 26.3.1", "known_error": "Without spin–orbit coupling, masses in compounds of Tl, Pb, Bi, Po or At can be far off, and in our tests on two lead chalcogenides were about four times the measured ones or more."}, "notes": ["The distance to the next band is the least at one k-point, among the states within 0.1 eV of the edge.", "Spin–orbit coupling on its heavy atoms can change the masses markedly.", "Coordinates of k are in the reciprocal axes of the conventional cell.", "The remaining notes are on the crystal's structure and ground state.", "The gap of a halide in r²SCAN is typically 25 to 35% too narrow, by our tests.", "With spin–orbit coupling a gap in r²SCAN is usually too narrow, so it needn't be nearer the real one than the gap without."], "values": {"electron_mass_mₑ": 0.85, "electron_density_of_states_mass_mₑ": 2.7, "effective_density_of_conduction_states_at_300_K_per_cm3": 1.1e+20, "conduction_bottom_at": "near k = (0.5, 0, 0)", "distance_to_the_next_conduction_band_eV": 0.49, "hole_mass_mₑ": 1.3, "hole_density_of_states_mass_mₑ": 3.0, "effective_density_of_valence_states_at_300_K_per_cm3": 1.3e+20, "valence_top_at": "L", "distance_to_the_next_valence_band_eV": 2.18}, "structure": {"cell": {"a": 9.645}, "sites": [["Cs", "8c", 0.25, 0.25, 0.25], ["Tl", "4a", 0, 0, 0], ["Y", "4b", 0.5, 0.5, 0.5], ["F", "24e", 0.2756, 0, 0]], "relaxed_in": "r²SCAN", "starting_structure": "a calculated one from the Materials Project"}, "ground_state": {"method": "r²SCAN", "program": "dft", "energy_above_hull_meV_per_atom": 18, "magnetic_order": "none"}, "run_times": {"this_property": ["r²SCAN single point with band energies, 2 runs (10 atoms, 4×4×4 k-mesh): 8 s (bands at 16 k-points) and 18 s (bands at 92 k-points) on 4 vCPUs (Intel Xeon).", "r²SCAN single point with band energies, 3 runs (10 atoms, 4×4×4 k-mesh): from 8 s (bands at 183 k-points) to 25 s (bands at 320 k-points) on 16 vCPUs, summing to 56 s.", "BoltzTraP2, band interpolation and Boltzmann transport (10 atoms, 4 bands, 255 irreducible k-points): 4 s on 4 vCPUs (AMD EPYC).", "Together these used 17 vCPU-minutes."]}}